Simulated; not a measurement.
{"formula": "La3MoO7", "space_group": "Pmn2_1", "property": "piezoelectric response", "method": {"name": "r²SCAN+U (U = 2.7 eV on Mo), from the Berry phases and stresses of strained cells, the Born charges and the vibrations at Γ, at 0 K", "program": "dft", "known_error": "In our tests of r²SCAN on three crystals like wurtzite, d₃₃ was 2 to 20% from the measured one, and a soft crystal's coefficients, or those whose electrons' and atoms' parts largely cancel, can be much further off; none of those tests was on a magnet."}, "notes": ["The remaining notes are on the crystal's structure and ground state.", "The gap in r²SCAN+U may be too narrow, but a U on Mo or W can also open a gap in a crystal that is really a metal.", "r²SCAN+U can choose the wrong magnetic order, or give one to a crystal that really has none.", "A U can give moments to a compound with one d electron that really has none, as it does the metal SrVO₃, and VO₂, whose ions really pair.", "With a U, an order of the d orbitals can distort a crystal far more than it really does."], "caution": "The crystal's structure or ground state is in some doubt; see the notes after the results.", "values": {"largest_longitudinal_e_C_per_m2": null, "largest_longitudinal_d_pC_per_N": null, "largest_shear_d_pC_per_N": null, "size_of_hydrostatic_d_pC_per_N": null, "largest_longitudinal_g_mV_m_per_N": null, "largest_thickness_coupling_k2_percent": null, "largest_shear_thickness_coupling_k2_percent": null, "largest_clamped_film_e31f_C_per_m2": null, "largest_harvesting_figure_GPa": null, "e_C_per_m2": null, "d_pC_per_N": null}, "structure": {"cell": {"a": 11.149, "b": 7.716, "c": 7.625}, "sites": [["La", "2a", 0, 0.2414, 0], ["La", "2a", 0, 0.7419, 0.0624], ["La", "4b", 0.2216, 0.499, 0.73], ["La", "4b", 0.2244, 0.9982, 0.3407], ["Mo", "2a", 0, 0.2534, 0.5319], ["Mo", "2a", 0, 0.7527, 0.5366], ["O", "2a", 0, 0.0043, 0.4631], ["O", "2a", 0, 0.5037, 0.6081], ["O", "4b", 0.12, 0.7139, 0.344], ["O", "4b", 0.1214, 0.2148, 0.7324], ["O", "4b", 0.1259, 0.7906, 0.7065], ["O", "4b", 0.1311, 0.4956, 0.0109], ["O", "4b", 0.1316, 0.9974, 0.0641], ["O", "4b", 0.1336, 0.2922, 0.3842]], "relaxed_in": "r²SCAN+U (U = 2.7 eV on Mo)", "starting_structure": "a calculated one from the Materials Project"}, "ground_state": {"method": "r²SCAN+U", "program": "dft", "energy_above_hull_meV_per_atom": 6, "magnetic_order": "ferromagnetic", "kind_of_order_is_decided_in_this_method": false}, "notes_on_the_results": {"notes": ["No reliable coefficients were found. A vibration at Γ is imaginary, at 433i cm⁻¹, so in r²SCAN+U the crystal would distort, unless zero-point motion or heat holds it. The response to a strain is given only at a minimum. That vibration's kinetic energy is 92% O. Moving the atoms along the vibration at 433i cm⁻¹ would lower the space group to P2_1.", "The remaining notes are on the crystal's structure and ground state.", "The crystal's relaxation began in space group Pnma with 44 atoms in the primitive cell, and didn't keep that symmetry.", "The crystal lies 6 meV per atom above another structure of this formula, one from the Materials Project in space group P2_12_12_1.", "The magnetic order is undecided, since the lowest states are too close to rank with confidence.", "The gap depends on the order: in r²SCAN+U and on the same k-points, another state, with opposed spins and no net moment, has a gap that is 0.10 eV wider."]}, "run_times": {"this_property": ["r²SCAN+U finite-difference Γ-point phonons with their ground state (44 atoms, 36 k-points, spin-polarised): 2.6 h on 16 vCPUs (AMD EPYC).", "r²SCAN+U single point with Berry-phase polarisation, 73 runs (44 atoms, 100 k-points, spin-polarised): 6.3 to 14 min each on 32 vCPUs (AMD EPYC), summing to 12 h.", "HSE06 single point (44 atoms, 18 k-points, spin-polarised): 31 min on 16 vCPUs (AMD EPYC).", "HSE06 DFPT permittivity and Born charges with their ground state, unfinished (44 atoms, 18 k-points, spin-polarised): 10 h on 32 vCPUs (AMD EPYC).", "PBEsol+U single point, 2 runs (44 atoms, 18 k-points, spin-polarised): 92 s to 2.6 min each on 4 vCPUs (AMD EPYC).", "PBEsol+U single point (44 atoms, 72 k-points, spin-polarised): 89 s on 16 vCPUs (AMD EPYC).", "PBEsol+U search for the lowest filling of the orbitals (44 atoms, 4 k-points, spin-polarised, light settings): 18 min on 4 vCPUs (AMD EPYC).", "PBEsol+U single point with band energies, 2 runs (44 atoms, 72 k-points, spin-polarised): 1.7 min (bands at 4 k-points) and 2.5 min (bands at 54 k-points) on 16 vCPUs (AMD EPYC).", "PBEsol+U DFPT permittivity and Born charges with their ground state (44 atoms, 36 k-points, 144-point k-mesh for the field's response in a reduced basis, spin-polarised): 15 min on 32 vCPUs (AMD EPYC).", "Together these used 760 vCPU-hours."]}}